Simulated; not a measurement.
{"conductor": "W (bcc)", "boundary": "Σ5 (310)[001] symmetric tilt boundary", "disorientation_deg": 36.9, "guest": "C", "series": ["The resistance that guests add to the Σ5 (310)[001] symmetric tilt boundary of W (bcc)", "The resistance that C adds to conductors' grain boundaries"], "method": "Landauer transmission at zero bias between two semi-infinite perfect crystals, from plane-wave PAW DFT in our DFT code, in r²SCAN, PBEsol, LAK (the meta-GGA of Lebeda, Aschebrock and Kümmel) and PBEsol+SOC (with spin–orbit coupling), all on one structure. The junction's potential comes from a slab of 50 atoms, with about 15 Å or more of each crystal, k-points that span 38 Å or more, a Gaussian smearing of 0.1 eV and no search for lower electronic states. Each crystal's potential comes from a bulk run of its own. The plane waves fade out smoothly around 390 eV in r²SCAN, 390 eV in PBEsol, 570 eV in LAK and 390 eV in PBEsol+SOC. The conductance per area, G, is averaged over the electrons' energies at 300 K, with the atoms at rest, and is summed over 1,951 inequivalent k-points in r²SCAN, which the program refined. With G₁ and G₂ the perfect crystals' ballistic conductances, the specific resistance is 1/G − (1/G₁ + 1/G₂)/2, a formula that takes the arriving electrons' directions to be randomised. 1 fΩ m² is 10⁻¹⁵ Ω m². Those sizes and methods are of the cell with 6.3 guests per nm². The clean boundary has the same cutoffs, in its own repeat.", "structure_found_by": "The clean boundary is flat, ordered and at 0 K. 2,115 trials on interatomic potentials, ranked by the learned potential PET-MAD, proposed its forms. r²SCAN relaxed the best in a periodic bicrystal, whose boundaries are about 13 Å apart, and this is the lowest that ended soundly, or the simplest that ties with it. It was then set between two perfect crystals at r²SCAN's lattice, which were held at the offset of that bicrystal's grains, and r²SCAN relaxed the 19 Å between them again, in a slab with about 7 Å or more of each. At 1.26 guests per nm², a learned potential proposed the guest's sites, r²SCAN relaxed 6 of them, and the lowest sound one was taken. Each denser cell starts from that site in a smaller repeat, with no new search, so it needn't be the lowest form at its coverage, and whether it would form wasn't calculated. Every cell was relaxed as a bicrystal with guests at one of its two boundaries, whose grains could part and slide, and then between perfect crystals as the clean one was. The guests are an ordered array, and not a random one. The dilute guest had no moment over 0.1 μB, so no cell has spin.", "tests": "On 15 ordered grain boundaries in 11 conductors, 25 Å of each crystal in the slab changed the resistance by at most 0.5%. Relaxing a region about 10 Å thicker around each of those boundaries changed its resistance by at most 2%. As a second code, SIESTA with TBtrans repeated 200 of our smaller ordered boundaries in PBEsol, on the same structures and by the same formula. Of those, 95 had a guest, and 183 were drawn at random. It gave no result on 2 more. Our DFT code's whole resistance differed from SIESTA's by a median 1.3%, and by at most 20%. In seven null tests, in which the guest was the host's own atom in a shaken supercell, the resistance came within 1.5% of the clean boundary's, and our margin for a real change is twice that. Without the refined run, what the guests add in the main method moved by a median 0.2% of the clean boundary's resistance, and by at most 3%, in 51 cells of 19 cases. A null test at copper's coherent twin was then 3.6% off, so without that run the margin is 7% at a boundary that reflects under a tenth.", "lab_check": "We found no usable measurement of what a known amount of an impurity adds to a boundary's resistance. On elemental metals' clean boundaries this method missed its lab check, as in earlier studies, since real polycrystals resisted up to several times as much.", "the_dilute_site": {"about": "In r²SCAN, PBEsol and RPBE, on r²SCAN's structures, scaled to each method's lattice, at a fixed length and at 0 K. A negative energy favours the boundary over the guest's lowest site in the bulk. In 20 tests, twice the area moved such an energy by about 0.04 eV on average (3 to 6% of the mean size), and by 0.2 eV at most. The lab check above isn't of these energies.", "sort": "an added atom", "distance_from_the_boundary's_plane_A": 0.0, "segregation_energy_eV": {"r²SCAN": -2.88, "PBEsol": -2.89, "RPBE": -2.59}}, "by_coverage": [{"guests_per_nm2": 1.26, "guests'_spacing_along_their_rows_and_between_those_A": [9.4, 8.5], "doubts": ["Some of these results are doubtful; see the notes after them."], "results": {"r²SCAN": {"specific_resistance_fOhm_m2": 1.13, "conductance_per_fOhm_m2": 0.4395, "perfect_crystal's_ballistic_conductance_per_fOhm_m2": 0.87, "percent_of_channels_reflected": 49.5, "program's_estimate_of_the_k_sum's_error_in_the_conductance_percent": 0.7}, "PBEsol": {"specific_resistance_fOhm_m2": 1.04, "conductance_per_fOhm_m2": 0.4783, "perfect_crystal's_ballistic_conductance_per_fOhm_m2": 0.952, "percent_of_channels_reflected": 49.7, "program's_estimate_of_the_k_sum's_error_in_the_conductance_percent": 0.6}, "LAK": {"specific_resistance_fOhm_m2": 1.29, "conductance_per_fOhm_m2": 0.385, "perfect_crystal's_ballistic_conductance_per_fOhm_m2": 0.765, "percent_of_channels_reflected": 49.7, "program's_estimate_of_the_k_sum's_error_in_the_conductance_percent": 0.7}, "PBEsol+SOC": {"specific_resistance_fOhm_m2": 1.25, "conductance_per_fOhm_m2": 0.4018, "perfect_crystal's_ballistic_conductance_per_fOhm_m2": 0.806, "percent_of_channels_reflected": 50.2, "program's_estimate_of_the_k_sum's_error_in_the_conductance_percent": 0.8}}, "clean_boundary's_specific_resistance_fOhm_m2": {"r²SCAN": 1.13, "PBEsol": 1.03, "LAK": 1.28, "PBEsol+SOC": 1.24}, "added_resistance_fOhm_m2": {"r²SCAN": -0.01, "PBEsol": 0.01, "LAK": 0.01, "PBEsol+SOC": 0.01}, "added_as_percent_of_the_clean": {"r²SCAN": -1, "PBEsol": 1, "LAK": 0, "PBEsol+SOC": 1}, "agreement": "The change is within our margin of 3% in every method.", "in_r²SCAN": {"guest's_neighbours_within_1.25_times_its_shortest_bonds_A": {"W": [2.25, 2.25, 2.27, 2.27, 2.32, 2.32, 2.54, 2.54]}, "widening_over_the_clean_boundary_A": 0.03, "grains'_slide_from_the_start_A": 0.1, "largest_change_in_a_distance_under_3.5_A_from_the_start_A": 0.04, "guest's_Bader_charge_e": -1.6}, "notes_on_the_results": {"doubts": ["In r²SCAN and PBEsol and LAK and PBEsol+SOC this cell or the clean one lacks the second, refined self-consistent run, so their difference is less sure."]}}, {"guests_per_nm2": 3.15, "guests'_spacing_along_their_rows_and_between_those_A": [5.3, 6.0], "doubts": ["Some of these results are doubtful; see the notes after them."], "results": {"r²SCAN": {"specific_resistance_fOhm_m2": 1.59, "conductance_per_fOhm_m2": 0.3652, "perfect_crystal's_ballistic_conductance_per_fOhm_m2": 0.871, "percent_of_channels_reflected": 58.0, "program's_estimate_of_the_k_sum's_error_in_the_conductance_percent": 0.7}, "PBEsol": {"specific_resistance_fOhm_m2": 1.45, "conductance_per_fOhm_m2": 0.3998, "perfect_crystal's_ballistic_conductance_per_fOhm_m2": 0.951, "percent_of_channels_reflected": 58.0, "program's_estimate_of_the_k_sum's_error_in_the_conductance_percent": 0.7}, "LAK": {"specific_resistance_fOhm_m2": 1.8, "conductance_per_fOhm_m2": 0.3224, "perfect_crystal's_ballistic_conductance_per_fOhm_m2": 0.766, "percent_of_channels_reflected": 57.9, "program's_estimate_of_the_k_sum's_error_in_the_conductance_percent": 0.7}, "PBEsol+SOC": {"specific_resistance_fOhm_m2": 1.58, "conductance_per_fOhm_m2": 0.3541, "perfect_crystal's_ballistic_conductance_per_fOhm_m2": 0.807, "percent_of_channels_reflected": 56.1, "program's_estimate_of_the_k_sum's_error_in_the_conductance_percent": 0.8}}, "clean_boundary's_specific_resistance_fOhm_m2": {"r²SCAN": 1.13, "PBEsol": 1.03, "LAK": 1.28, "PBEsol+SOC": 1.24}, "added_resistance_fOhm_m2": {"r²SCAN": 0.46, "PBEsol": 0.42, "LAK": 0.51, "PBEsol+SOC": 0.34}, "added_as_percent_of_the_clean": {"r²SCAN": 40, "PBEsol": 41, "LAK": 40, "PBEsol+SOC": 28}, "agreement": "All 4 methods with a value have it raise the resistance, by 28% to 41%.", "in_r²SCAN": {"guest's_neighbours_within_1.25_times_its_shortest_bonds_A": {"W": [2.26, 2.33, 2.33, 2.34, 2.34, 2.37, 2.37, 2.38]}, "widening_over_the_clean_boundary_A": 0.06, "grains'_slide_from_the_start_A": 0.63, "largest_change_in_a_distance_under_3.5_A_from_the_start_A": 0.24, "guest's_Bader_charge_e": -1.6}, "notes_on_the_results": {"doubts": ["From its start at the searched site the grains slid by 0.6 Å, and neighbours' distances changed by up to 0.2 Å. So the boundary has changed its form, and the added resistance includes that.", "In r²SCAN and PBEsol and LAK and PBEsol+SOC this cell or the clean one lacks the second, refined self-consistent run, so their difference is less sure."]}}, {"guests_per_nm2": 6.3, "guests'_spacing_along_their_rows_and_between_those_A": [3.2, 5.0], "doubts": ["Some of these results are doubtful; see the notes after them."], "results": {"r²SCAN": {"specific_resistance_fOhm_m2": 2.3, "conductance_per_fOhm_m2": 0.2898, "perfect_crystal's_ballistic_conductance_per_fOhm_m2": 0.869, "percent_of_channels_reflected": 66.7, "program's_estimate_of_the_k_sum's_error_in_the_conductance_percent": 0.7}, "PBEsol": {"specific_resistance_fOhm_m2": 2.08, "conductance_per_fOhm_m2": 0.319, "perfect_crystal's_ballistic_conductance_per_fOhm_m2": 0.95, "percent_of_channels_reflected": 66.4, "program's_estimate_of_the_k_sum's_error_in_the_conductance_percent": 0.7}, "LAK": {"specific_resistance_fOhm_m2": 2.4, "conductance_per_fOhm_m2": 0.2695, "perfect_crystal's_ballistic_conductance_per_fOhm_m2": 0.766, "percent_of_channels_reflected": 64.8, "program's_estimate_of_the_k_sum's_error_in_the_conductance_percent": 0.7}, "PBEsol+SOC": {"specific_resistance_fOhm_m2": 2.45, "conductance_per_fOhm_m2": 0.2707, "perfect_crystal's_ballistic_conductance_per_fOhm_m2": 0.806, "percent_of_channels_reflected": 66.4, "program's_estimate_of_the_k_sum's_error_in_the_conductance_percent": 0.8}}, "clean_boundary's_specific_resistance_fOhm_m2": {"r²SCAN": 1.13, "PBEsol": 1.03, "LAK": 1.28, "PBEsol+SOC": 1.24}, "added_resistance_fOhm_m2": {"r²SCAN": 1.17, "PBEsol": 1.05, "LAK": 1.12, "PBEsol+SOC": 1.21}, "added_as_percent_of_the_clean": {"r²SCAN": 103, "PBEsol": 103, "LAK": 87, "PBEsol+SOC": 98}, "agreement": "All 4 methods with a value have it raise the resistance, by 87% to 103%.", "in_r²SCAN": {"guest's_neighbours_within_1.25_times_its_shortest_bonds_A": {"W": [2.27, 2.27, 2.35, 2.35, 2.36, 2.36, 2.36, 2.36]}, "widening_over_the_clean_boundary_A": 0.1, "grains'_slide_from_the_start_A": 0.61, "largest_change_in_a_distance_under_3.5_A_from_the_start_A": 0.18, "guest's_Bader_charge_e": -1.56}, "notes_on_the_results": {"doubts": ["From its start at the searched site the grains slid by 0.6 Å, and neighbours' distances changed by up to 0.2 Å. So the boundary has changed its form, and the added resistance includes that.", "In r²SCAN and PBEsol and LAK and PBEsol+SOC this cell or the clean one lacks the second, refined self-consistent run, so their difference is less sure."]}}], "the_boundary": {"about": "In r²SCAN, for the clean boundary in the periodic bicrystal. A bond joins atoms within 3.83 Å. An atom is disturbed if its neighbours lie, as a root mean square, over a tenth of the shortest bond from their places in either grain.", "lattice_constants_A": [3.169, 3.169, 3.169], "energy_J_m2": 2.387, "excess_volume_A3_per_A2": 0.31, "repeat's_area_A2": 15.9, "the_boundary's_plane_is": "no mirror or glide plane", "disturbed_atoms_per_nm2": 31.5, "net_bonds_missing_per_nm2": 12.6, "shortest_distances_A": {"bicrystal": {"W–W": 2.57}, "bulk": {"W–W": 2.74}}}, "structure_at_6.3_guests_per_nm2": {"guest's_place_among_the_atoms_between_counted_from_0": 10, "repeat_in_the_plane_A": [[3.169, 0.0, 0.0], [1.5845, 5.0106, 0.0]], "lower_crystal": {"fills_the_heights_below_A": 3.663, "vectors_A": [[3.169, 0.0, 0.0], [-1.5845, 5.0106, 0.0], [-1.5845, 2.0042, 1.0021]], "atoms_A": [["W", 3.471, 3.503, 7.171]]}, "atoms_between_A": [["W", 3.471, 2.5, 4.162], ["W", 1.886, 4.504, 5.168], ["W", 1.886, 1.496, 6.168], ["W", 3.47, 3.497, 7.173], ["W", 0.301, 0.492, 8.177], ["W", 1.885, 2.488, 9.171], ["W", 3.469, 4.507, 10.173], ["W", 3.469, 1.457, 11.192], ["W", 1.885, 3.475, 12.121], ["W", 1.884, 0.654, 13.396], ["C", 3.468, 2.275, 13.396], ["W", 1.883, 3.475, 14.67], ["W", 3.468, 1.457, 15.599], ["W", 3.468, 4.507, 16.618], ["W", 1.883, 2.488, 17.62], ["W", 0.298, 0.492, 18.614], ["W", 3.467, 3.497, 19.618], ["W", 1.882, 1.496, 20.623], ["W", 1.882, 4.504, 21.623], ["W", 3.466, 2.5, 22.629]], "upper_crystal": {"fills_the_heights_above_A": 23.128, "vectors_A": [[-3.169, 0.0, 0.0], [1.5845, -5.0106, 0.0], [1.5845, -2.0042, 1.0021]], "atoms_A": [["W", 3.466, 3.503, 19.62]]}}, "run_times": ["r²SCAN relaxation between two leads, in our DFT code, 2 runs (33 to 34 atoms): 33 to 49 s each on 16 vCPUs (AMD EPYC).", "r²SCAN relaxation of a bicrystal and its third vector, in our DFT code (131 atoms): 280 s on 32 vCPUs (Intel Xeon).", "r²SCAN relaxation of a bicrystal and its third vector, in our DFT code (130 atoms): 16 s on one H100.", "r²SCAN relaxation between two leads, in our DFT code, 2 runs (67 to 166 atoms): 157 to 619 s each on 32 vCPUs (Intel Xeon).", "r²SCAN transmission in our DFT code, 2 runs (99 to 246 atoms): 2,656 to 11,385 s each on 32 vCPUs (Intel Xeon).", "PBEsol transmission in our DFT code, 2 runs (99 to 246 atoms): 5,080 to 6,325 s each on 32 vCPUs (AMD EPYC, Intel Xeon).", "LAK transmission in our DFT code, in which at least one calculation stopped for want of memory (246 atoms): 2,542 s on 32 vCPUs (Intel Xeon).", "LAK transmission in our DFT code (246 atoms): 545 s on one H100.", "PBEsol+SOC transmission in our DFT code, 2 runs (99 to 246 atoms): 487 to 2,799 s each on one H100.", "r²SCAN transmission in our DFT code, 2 runs (49 to 50 atoms): 995 to 2,724 s each on 16 vCPUs (AMD EPYC, Intel Xeon).", "PBEsol transmission in our DFT code, 2 runs (49 to 50 atoms): 997 to 2,410 s each on 16 vCPUs (AMD EPYC, Intel Xeon).", "LAK transmission in our DFT code, 2 runs (49 to 50 atoms): 2,109 to 3,387 s each on 16 vCPUs (AMD EPYC 9755, Intel Xeon).", "PBEsol+SOC transmission in our DFT code, 2 runs (49 to 50 atoms): 3,031 to 3,327 s each on 32 vCPUs (AMD EPYC).", "r²SCAN relaxation of a bicrystal and its third vector, in our DFT code, 4 runs (26 to 53 atoms): 27 to 126 s each on 16 vCPUs (AMD EPYC, AMD EPYC 9755, Intel Xeon).", "LAK transmission in our DFT code (99 atoms): 2,738 s on 32 vCPUs (Intel Xeon)."]}